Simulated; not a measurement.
{"formula": "YPtAl3", "space_group": "I4mm", "property": "relaxed structure and formation energy", "method": {"name": "r²SCAN", "program": "dft", "known_error": "On alloys and other crystals with few anions or none in our tests, it missed measured formation enthalpies by 0.05 eV per atom and volumes by 1.5% on average. Its competing phases and elements may have used any of our builds. Put on one zero, their energies agreed within 0.13 meV per atom in nine of ten, but about one magnetic run in fifty ended in another state."}, "notes": ["A learned potential took the relaxation's first steps, and DFT finished it. No distortion of lower symmetry was looked for, except any that an order of spins or orbitals brings, so the crystal may be unstable against one.", "The values with spin–orbit coupling rest on a further run, with no atom moved. All the others leave it out.", "The hull is built from a list of measured and predicted phases of these elements, in the same method. Most of those were relaxed by a learned potential and then loosely by DFT, which in a few left the potential's cell as it was.", "In our tests the cohesive energies of 22 transition metals missed by 0.4 eV per atom on average, and a compound carries its elements' errors in proportion.", "The states at the Fermi level are averaged over about 0.1 eV.", "A label such as Al1 counts that element's sites, in the structure's order.", "The formation energy is relative to hcp Y (ferromagnetic in r²SCAN, unlike the real metal; the moments lower that metal by about 40 meV per Y atom), fcc Pt and fcc Al."], "structure": {"cell": {"a": 4.207, "c": 10.759}, "sites": [["Y", "2a", 0, 0, 0], ["Pt", "2a", 0, 0, 0.3664], ["Al", "2a", 0, 0, 0.5896], ["Al", "4b", 0, 0.5, 0.2462]], "relaxed_in": "r²SCAN", "before_relaxation": {"source": "a calculated one from the Alexandria database", "space_group": "I4mm", "cell": {"a": 4.234, "c": 10.761}, "sites": [["Y", "2a", 0, 0, 0], ["Pt", "2a", 0, 0, 0.3633], ["Al", "2a", 0, 0, 0.5875], ["Al", "4b", 0, 0.5, 0.2434]]}}, "values": {"formation_energy_eV_per_atom": -0.891, "energy_above_hull_meV_per_atom": 55, "cohesive_energy_eV_per_atom": 5.01, "band_gap_eV": 0.0, "states_at_fermi_level_per_eV_per_atom": 0.4, "unenhanced_sommerfeld_coefficient_mJ_per_K2_per_mol_of_atoms": 0.95, "density_g_per_cm3": 6.36, "volume_Å3_per_atom": 19.04, "magnetic_order": "none", "formation_energy_with_spin_orbit_eV_per_atom": -0.884, "band_gap_with_spin_orbit_eV": 0.0, "states_at_fermi_level_with_spin_orbit_per_eV_per_atom": 0.4, "dimensions_of_bonding": 3, "is_polar": true, "nearest_neighbours_Å": {"Pt–Al": 2.4, "Y–Al": 3.13}, "neighbours": {"Y": "12 Al (4 at 3.13, 4 at 3.38 and 4 at 3.45 Å) and 4 Pt at 3.30 Å", "Pt": "5 Al (1 at 2.40 and 4 at 2.47 Å) and 4 Y at 3.30 Å", "Al1": "1 Pt at 2.40 Å, 4 Al at 2.69 Å and 4 Y at 3.13 Å", "Al2": "2 Pt at 2.47 Å, 6 Al (2 at 2.69 and 4 at 2.97 Å) and 4 Y (2 at 3.38 and 2 at 3.45 Å) [distorted cuboctahedron]"}, "lowest_mixture_of_other_formulas": [{"formula": "Y4Pt9Al24", "space_group": "P-1", "share_of_atoms": 0.463, "formation_energy_eV_per_atom": -0.993, "structure_is_by_analogy": true}, {"formula": "YPtAl2", "space_group": "Cmcm", "share_of_atoms": 0.35, "formation_energy_eV_per_atom": -1.08, "structure_is_by_analogy": true}, {"formula": "YAl2", "space_group": "Fd-3m", "share_of_atoms": 0.188, "formation_energy_eV_per_atom": -0.581, "structure_is_from": "the Materials Project"}], "energy_above_that_mixture_meV_per_atom": 55}, "notes_on_the_results": {"notes": ["Another structure of this formula, one built by analogy with a form of YNiAl₃, in space group Pnma, lies 7 meV per atom above the crystal.", "No lower state came from starting with parallel or opposed spins."]}, "run_times": {"relaxation_and_ground_state": ["The learned potential PET-MAD, first guess at the structure, which DFT may not use (5 atoms): 10 s on 4 vCPUs (AMD EPYC).", "r²SCAN single point, 10 runs: from 8 s (5 atoms, 400 k-points, light settings) to 51 s (10 atoms, 200 k-points, spin-polarised, light settings) on 4 vCPUs (Intel Xeon), summing to 3.1 min.", "r²SCAN single point (10 atoms, 288 k-points, spin-polarised, light settings): 15 s on 16 vCPUs (Intel Xeon).", "r²SCAN relaxation (5 atoms, 400 k-points, 4 steps): 16 s on 4 vCPUs (Intel Xeon).", "r²SCAN single point with band energies (5 atoms, 512 k-points, bands at 187 k-points): 25 s on 4 vCPUs (Intel Xeon).", "r²SCAN single point with density of states (5 atoms, 243 k-points, 1,944-point k-mesh for the density of states): 20 s on 4 vCPUs (Intel Xeon).", "r²SCAN+SOC single point with density of states (5 atoms, 243 k-points, 1,944-point k-mesh for the density of states): 14 s on 16 vCPUs (Intel Xeon).", "Together these used 25 vCPU-minutes."]}}